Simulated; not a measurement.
{"series": "Core levels after a step on amorphous SiO₂ with 4.1 OH per nm²: first MCl₃ binds at O–H and loses Cl as HCl; then the grafted group loses Cl as HCl to another O–H; and in this step the grafted group loses Cl as HCl to another O–H", "what_changes": "the central atom M", "about": "These values are gathered from the members' own records, and the series may have further members that aren't given here. A pair of members is compared in the methods that have both. The methods disagree on it if two put it in opposite orders, each by more than any stated margin, and it's otherwise too close to tell if one is within that margin. Signs are counted likewise. A percentage is null where the mean size is within the margin. Agreement between methods doesn't show that they're right.", "quantities": [{"quantity": "shift from the substrate's own line, of a surface atom that the species has changed, in eV", "methods_and_checks": ["Plane-wave PAW DFT in VASP 6.6.1, as the difference of total energies with and without a core hole, corrected on a surface for the hole's periodic images. Each functional takes the same structure, which r²SCAN+rVV10 in our DFT code relaxed, mostly from a learned potential's proposal. Each element's binding energies are tied to one measured line, so the functionals' agreement on their size shows little, and it's their changes between members that test them. The runs have a frozen core, and on our test molecules r²SCAN's 2p shifts of Al, Si, P and S were on average 6 to 7% larger than all-electron PySCF's, by up to 0.6 eV, and some metals' were off by as large a share or more. A small shift whose initial- and final-state parts nearly cancel can be off by a larger one. A member with unlike atoms of an element gives the sort that its note names. Unless the quantity names an element, that atom can be of another element from one member to the next, as the one that binds comes first. Outside metals each face has its own zero, its vacuum level, so a change of binding energy between faces includes that of their potentials, and spectra wouldn't show it as it stands. Members can differ in their site and coverage, and their own records have the known errors."], "members": [{"member": "Al", "note": "1s of surface O bonded to Si, and to Al of the species; its sort is unchecked against measurements", "r²SCAN": -0.77, "HSE06": -0.72, "PBEsol": -0.69}, {"member": "B", "note": "1s of surface O bonded to Si, and to B of the species; its sort is unchecked against measurements", "r²SCAN": 0.02, "HSE06": 0.08, "PBEsol": 0.07}], "agreement": {"margin": 0.1, "all methods": {"on_each_member's_sign": {"agree": 1, "disagree": 0, "too_close_to_tell": 1}, "on_each_pair's_order": {"agree": 1, "disagree": 0}}, "HSE06 against r²SCAN": {"on_each_member's_sign": {"agree": 1, "disagree": 0, "too_close_to_tell": 1}, "on_each_pair's_order": {"agree": 1, "disagree": 0}, "mean_difference": 0.055, "mean_absolute_difference_as_percent_of_the_mean_size": 13.9, "mean_absolute_difference_in_changes_between_members_as_percent_of_their_mean_size": 1.3}, "PBEsol against r²SCAN": {"on_each_member's_sign": {"agree": 1, "disagree": 0, "too_close_to_tell": 1}, "on_each_pair's_order": {"agree": 1, "disagree": 0}, "mean_difference": 0.065, "mean_absolute_difference_as_percent_of_the_mean_size": 16.5, "mean_absolute_difference_in_changes_between_members_as_percent_of_their_mean_size": 3.8}}}]}